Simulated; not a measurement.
{"formula": "K2MgCl4", "space_group": "I4/mmm", "property": "refractive index and optical absorption", "method": {"name": "r²SCAN+rVV10 by independent particles, moved to HSE06's gap, without excitons, local fields, phonons or spin–orbit coupling", "program": "our DFT code", "known_error": "In our tests on 54 crystals with direct gaps over 1.2 eV, it missed the refractive index measured below the gap by 3% on average, while Abbe numbers were about a quarter too high, and absorption near the edge was often only half the measured."}, "notes": ["The onsets rest on HSE06's gap, which is too narrow in such halides, and leave out excitons, which lower a real edge and so take back part of that error. In our tests on five, that gap lay from 1.5 eV under the measured edge of absorption to 0.3 above it.", "The remaining notes are on the crystal's structure and ground state.", "The gap of a halide in r²SCAN+rVV10 is typically 25 to 35% too narrow, by our tests."], "caution": "The crystal's structure or ground state is in some doubt; see the notes after the results.", "values": {"refractive_index_at_long_wavelengths": 1.61, "electronic_permittivity": 2.6, "refractive_index_at_589_nm": 1.63, "birefringence_at_long_wavelengths": 0.001, "birefringence_at_589_nm": 0.0, "abbe_number": 51, "onset_of_direct_absorption_at_1_per_μm_eV": 6.65, "onset_above_band_gap_eV": 0.27, "onset_of_direct_absorption_at_10_per_μm_eV": 7.32, "direct_absorption_at_589_nm_per_μm": 0, "efficiency_of_an_ideal_solar_cell_0.5_μm_thick_by_direct_absorption_percent": 0.0}, "structure": {"cell": {"a": 4.896, "c": 15.502}, "sites": [["K", "4e", 0, 0, 0.3583], ["Mg", "2a", 0, 0, 0], ["Cl", "4c", 0, 0.5, 0], ["Cl", "4e", 0, 0, 0.1612]], "relaxed_in": "r²SCAN+rVV10", "starting_structure": "a calculated one from the Materials Project"}, "ground_state": {"method": "r²SCAN+rVV10", "program": "our DFT code", "energy_above_hull_meV_per_atom": 14, "magnetic_order": "none"}, "notes_on_the_results": {"notes": ["Every transition is moved up by 0.69 eV, which makes the least direct gap 6.63 eV, as in HSE06. The band gap in HSE06 is 6.38 eV, and without phonons nothing is absorbed between the two.", "The transition across r²SCAN+rVV10's least direct gap, at Γ, is allowed: its Kane energy 2|p|²/m is 4.90 eV, as a mean over polarisations (7.4 across c and 0.00 along c). That is summed over the 2 transitions within about 0.03 eV of the lowest. Another strong transition lies only 0.10 eV higher, and isn't counted.", "Some polarisation reaches 1 per μm at 6.64 eV, and at 6.73 eV all of them do, a spread of 0.09 eV. By axis, it is first reached at 6.64 eV across c and 6.73 eV along c.", "Up to 14 eV, the mean ε₂, smoothed, has peaks of 5.1 at 10.5 eV and 2.9 at 13.6 eV.", "The remaining notes are on the crystal's structure and ground state.", "Only estimates put some other structures of this formula higher, so one may still be lower. They rest partly on a stored DFT result in ABINIT's r²SCAN, shifted by a fit to the scale of our DFT code's r²SCAN+rVV10, and partly on a structure that a learned potential relaxed, and DFT didn't."]}, "run_times": {"this_property": ["Our DFT code, HSE06 single point with band energies (7 atoms, 32 k-points, bands at 3 k-points): 9 s on 16 vCPUs (AMD EPYC).", "Our DFT code, r²SCAN+rVV10 single point with independent-particle optics, 2 runs (7 atoms, 100 k-points): 13 s (1 k-point for the optics, 22 empty bands) and 64 s (37 empty bands) on 4 vCPUs (AMD EPYC).", "Together these used 7.5 vCPU-minutes."]}}